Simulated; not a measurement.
{"formula": "Ba4CuGa4", "space_group": "P4_2/nmc", "property": "orbital make-up of the electronic states", "method": {"name": "r²SCAN, with Löwdin's projections of the states", "program": "our DFT code", "known_error": "In our tests on 61 crystals, our DFT code and VASP agreed within 0.05 eV on a centre and 1 point on a share nine times in ten, but another choice of orbitals often changes a share by 10 to 60% of itself, and typically moves a centre by 0.1 eV, or by 0.3 for an early metal's d and 0.7 for a metal's p."}, "notes": ["Our DFT code projects the states on free atoms' orbitals, made orthogonal by Löwdin's method, and our own script averages over energy, so counts and shares are approximate.", "A shell's centre is the mean energy of the middle 80% of its filled states, over all its element's atoms, and its marks are the means around their 10% and 90% points. Its count includes its share of the bonds, so a formally empty shell has one too.", "Energies are from the Fermi level, and states are counted down to −12 eV, or −17 for Ba 5p, Ga 4s and Ga 4p. A shell may have gaps between its marks, so its centre is a mean and needn't be a level. Weight in a distant band can pull a mark far out, and the centre too.", "Densities of states are of both spins, and are converged to about 5%, except beside narrow peaks and in dips. Those at the Fermi level are averaged over about 0.1 eV, so beside a steep edge they take in its tail.", "The rest of the states lies in shells that aren't named, such as most elements' outer s, or in no orbital, as between the atoms. Most metals' empty p shells aren't projected on, so their neighbours' counts and shares take in part of that weight.", "The empty d shell of Ba is projected on for the shares, and not for the counts.", "The d shell of Ba is wide enough to take in part of the neighbours' states, so its weight at the Fermi level can be too high.", "These states are calculated without spin–orbit coupling, which would split Ba 5p."], "caution": "The crystal's structure or ground state is in some doubt; see the notes after the results.", "structure": {"origin_choice": 2, "cell": {"a": 9.515, "c": 6.37}, "sites": [["Ba", "8g", 0.25, 0.0465, 0.0859], ["Cu", "2a", 0.75, 0.25, 0.75], ["Ga", "8g", 0.25, 0.6019, 0.6051]], "relaxed_in": "r²SCAN", "starting_structure": "a calculated one from the Alexandria database"}, "values": {"filled_shells": {"Ba 5p": {"electrons_per_atom": 5.9, "centre_eV": -14.27, "lower_mark_eV": -14.7, "upper_mark_eV": -14.0}, "Cu 3d": {"electrons_per_atom": 9.8, "centre_eV": -3.39, "lower_mark_eV": -3.7, "upper_mark_eV": -3.1}, "Ga 4s": {"electrons_per_atom": 1.4, "centre_eV": -5.7, "lower_mark_eV": -8.6, "upper_mark_eV": -2.5}, "Ga 4p": {"electrons_per_atom": 2.7, "centre_eV": -2.0, "lower_mark_eV": -7.4, "upper_mark_eV": -0.7}}, "states_at_the_fermi_level_per_eV_per_atom": 0.25, "mean_states_per_eV_per_atom_in_ranges_from_the_fermi_level": {"−1.5 to 0 eV": 0.64, "−0.3 to 0 eV": 0.21, "0 to 0.3 eV": 0.49, "0 to 1.5 eV": 0.79}, "shares_at_the_fermi_level_percent": {"Ba 5d": 63, "Ga 4p": 22, "Ga 4s": 1, "Cu 3d": 1, "the rest": 13}, "states_at_the_fermi_level_per_eV_per_atom_of_its_element": {"Ba 5d": 0.36, "Cu 3d": 0.023, "Ga 4s": 0.007, "Ga 4p": 0.12}}, "ground_state": {"method": "r²SCAN", "program": "our DFT code", "energy_above_hull_meV_per_atom": 59, "magnetic_order": "ferromagnetic", "kind_of_order_is_decided_in_this_method": false}, "notes_on_the_results": {"notes": ["Within 1.5 eV of the Fermi level the density of states, per eV and atom and averaged over about 0.1 eV, is highest (1.24) at −0.80 eV. It stays above half of that from −1.33 to −0.58 eV. Within 1.5 eV of the Fermi level it is lowest (0.22) at −0.10 eV.", "The remaining notes are on the crystal's structure and ground state.", "The magnetic order is undecided, since a rougher run with opposed spins, which are slight within the atomic spheres, ended near or below parallel spins and wasn't followed up. DFT often gives a metal weak moments that the real one lacks, so this one's may not be real."]}, "run_times": {"this_property": ["Our DFT code, r²SCAN single point with density of states, 2 runs (18 atoms, 96 k-points, 539-point k-mesh for the density of states, spin-polarised): 1.7 to 3.2 min each on 16 vCPUs.", "Of these, the runs added for the analysis of the shells (methods run: r²SCAN) used 28 vCPU-minutes.", "Of these, the runs added for the analysis of the Fermi level (methods run: r²SCAN) used 51 vCPU-minutes.", "A calculation may also rest on runs that weren't added for it."]}}